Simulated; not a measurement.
{"formula": "BaAl2O(BO3)2", "space_group": "R32", "property": "refractive index and optical absorption", "method": {"name": "r²SCAN by independent particles, moved to HSE06's gap, without excitons, local fields, phonons or spin–orbit coupling", "program": "dft", "known_error": "In our tests on 54 crystals with direct gaps over 1.2 eV, it missed the refractive index measured below the gap by 3% on average, while Abbe numbers were about a quarter too high, and absorption near the edge was often only half the measured."}, "notes": ["The onsets share the error of HSE06's gap. In our tests on 19 crystals other than halides to which it gave over 6 eV, HSE06 missed the measured gap, mostly an edge of absorption, by 0.65 eV on average, and was usually too narrow.", "The remaining notes are on the crystal's structure and ground state.", "The gap in r²SCAN is typically 20 to 30% too narrow, by our tests."], "values": {"refractive_index_at_long_wavelengths": 1.54, "electronic_permittivity": 2.37, "refractive_index_at_589_nm": 1.55, "refractive_index_at_589_nm_by_polarisation": {"across c": 1.57, "along c": 1.52}, "birefringence_at_long_wavelengths": 0.042, "birefringence_at_589_nm": 0.044, "abbe_number": 68, "onset_of_direct_absorption_at_1_per_μm_eV": 6.78, "onset_above_band_gap_eV": 0.39, "onset_of_direct_absorption_at_10_per_μm_eV": 8.07, "direct_absorption_at_589_nm_per_μm": 0, "efficiency_of_an_ideal_solar_cell_0.5_μm_thick_by_direct_absorption_percent": 0.0}, "structure": {"cell": {"a": 5.022, "c": 24.523}, "sites": [["Ba", "3a", 0, 0, 0], ["Al", "6c", 0, 0, 0.4315], ["B", "6c", 0, 0, 0.2632], ["O", "3b", 0, 0, 0.5], ["O", "18f", 0.0269, 0.5749, 0.9328]], "relaxed_in": "r²SCAN", "starting_structure": "a calculated one from the Materials Project"}, "measured": ["The measured electronic permittivity is 2.3, along c, at the longest wavelength measured, from the refractive index (assessed by Wang, Bulletin of Materials Science, 2003).", "The measured electronic permittivity is 2.46, in the basal plane, at the longest wavelength measured, from the refractive index (assessed by Wang, Bulletin of Materials Science, 2003)."], "ground_state": {"method": "r²SCAN", "program": "dft", "energy_above_hull_meV_per_atom": 18, "magnetic_order": "none"}, "notes_on_the_results": {"notes": ["Every transition is moved up by 1.10 eV, which makes the least direct gap 6.42 eV, as in HSE06. The band gap in HSE06 is 6.39 eV, and without phonons nothing is absorbed between the two.", "The transition across r²SCAN's least direct gap, at Γ, is weak: its Kane energy 2|p|²/m is 0.42 eV, as a mean over polarisations (0.63 across c and 0.00 along c). That is summed over the 3 transitions within about 0.03 eV of the lowest. The first transition at that point whose mean Kane energy is 1 eV or more lies 1.15 eV higher.", "Direct absorption that is under 1 per μm, but can still matter in a thick piece, begins at the least direct gap of 6.42 eV.", "Some polarisation reaches 1 per μm at 6.63 eV, and at 7.90 eV all of them do, a spread of 1.28 eV. By axis, it is first reached at 6.63 eV across c and 7.90 eV along c.", "Up to 13 eV, the mean ε₂, smoothed, has peaks of 0.89 at 8.3 eV, 3.0 at 10.0 eV and 3.0 at 10.6 eV."]}, "run_times": {"this_property": ["HSE06 single point with band energies (12 atoms, 32 k-points, bands at 1 k-point): 14 s on 16 vCPUs (AMD EPYC).", "r²SCAN single point with independent-particle optics, 2 runs (12 atoms, 108 k-points): 7 s (1 k-point for the optics, 29 empty bands) and 4.1 min (43 empty bands) on 4 vCPUs (AMD EPYC).", "Together these used 21 vCPU-minutes."]}}